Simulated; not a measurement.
{"formula": "La8Co4Ag", "space_group": "C2/m", "property": "electric field gradients and quadrupole couplings", "method": {"name": "r²SCAN", "program": "dft", "known_error": "In our tests on 74 crystals, none a known magnet or with a U, 83 quadrupole couplings lay typically 10% from the measured ones, but small ones can be far off, and in four salts with nearly degenerate d orbitals Fe's Mössbauer splittings were mostly 1.6 to 3 times too large."}, "notes": ["The gradients are for atoms at rest. Vzz is the tensor's principal value of largest size. A coupling is the size of eQVzz/h, for the isotope's tabulated quadrupole moment Q (Stone, IAEA, INDC(NDS)-0833, 2021). A site's number counts its element's sites in the structure's order.", "At La1, La2, La3 and Ag, a coarser mesh of k-points may change the gradient by up to a quarter, or by 0.04 × 10²¹ V/m² where it is small.", "The gradients are those of the magnetic state, whose order, uneven filling of the orbitals or slight distortion can give a site a gradient or an asymmetry that the structure's symmetry forbids. Where it makes a site's atoms differ, the largest is given. An NQR line leaves out the hyperfine field of that order, which would split it.", "The remaining notes are on the crystal's structure and ground state.", "r²SCAN puts the magnetic metals Cr, Fe and Co too low in energy beside many of their compounds, so one that has been made can seem unstable, most of all where that element is among its competing phases."], "caution": "Some of these results are doubtful; see the notes after them.", "values": {"sites": {"La1": {"Vzz_1e21_V_per_m2": 16.5, "asymmetry": 0.37, "isotope": "139La", "quadrupole_coupling_size_MHz": 82.1, "highest_NQR_line_MHz": 17.3}, "La2": {"Vzz_1e21_V_per_m2": -6.24, "asymmetry": 0.14, "isotope": "139La", "quadrupole_coupling_size_MHz": 31.1, "highest_NQR_line_MHz": 6.65}, "La3": {"Vzz_1e21_V_per_m2": -10.1, "asymmetry": 0.57, "isotope": "139La", "quadrupole_coupling_size_MHz": 50.5, "highest_NQR_line_MHz": 10.5}, "Co1": {"Vzz_1e21_V_per_m2": 10.7, "asymmetry": 0.86, "Vzz_axis": "towards a neighbouring La", "isotope": "59Co", "quadrupole_coupling_size_MHz": 108, "highest_NQR_line_MHz": 21.3}, "Co2": {"Vzz_1e21_V_per_m2": 11.4, "asymmetry": 0.76, "Vzz_axis": "towards a neighbouring La", "isotope": "59Co", "quadrupole_coupling_size_MHz": 116, "highest_NQR_line_MHz": 23.4}, "Ag": {"Vzz_1e21_V_per_m2": -19.2, "asymmetry": 0.26}}}, "structure": {"cell": {"a": 13.424, "b": 8.268, "c": 8.768, "beta": 128.11}, "sites": [["La", "4i", 0.1696, 0, 0.1757], ["La", "4i", 0.2791, 0, 0.8408], ["La", "8j", 0.056, 0.2946, 0.3272], ["Co", "4g", 0, 0.3333, 0], ["Co", "4i", 0.1898, 0, 0.4606], ["Ag", "2c", 0, 0, 0.5]], "relaxed_in": "r²SCAN", "starting_structure": "a calculated one from the Alexandria database"}, "ground_state": {"method": "r²SCAN", "program": "dft", "energy_above_hull_meV_per_atom": 102, "magnetic_order": "ferromagnetic", "kind_of_order_is_decided_in_this_method": false}, "notes_on_the_results": {"notes": ["By Löwdin's projections, Co1's d orbitals hold 7.99 electrons, and dxy + dx²−y² − (dxz + dyz)/2 − dz² is +0.03, with z along the axis of Vzz; Co2's d orbitals hold 7.99 electrons, and dxy + dx²−y² − (dxz + dyz)/2 − dz² is +0.10, with z along the axis of Vzz. These counts move charge from anions to cations, so they compare only between sites with like neighbours, and to about 0.03 electron. A positive imbalance makes Vzz more positive, but uneven p orbitals, which aren't counted, often outweigh it.", "Where the asymmetry is near 1, Vzz's sign and axis say little.", "The remaining notes are on the crystal's structure and ground state.", "The crystal's relaxation moved far from the starting structure.", "The magnetic order is undecided, since the lowest states are too close to rank with confidence. DFT often gives a metal weak moments that the real one lacks, so this one's may not be real."]}, "run_times": {"this_property": ["r²SCAN single point with electric field gradients (13 atoms, 8×8×8 k-mesh, spin-polarised): 16 min on 32 vCPUs (AMD EPYC).", "r²SCAN single point with electric field gradients (13 atoms, 252 k-points, spin-polarised): 3.4 min on 16 vCPUs (AMD EPYC).", "r²SCAN single point, 2 runs (13 atoms, 252 k-points, spin-polarised): 2.5 to 4.1 min each on 16 vCPUs (AMD EPYC).", "Together these used 11 vCPU-hours."]}}